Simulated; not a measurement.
{"formula": "FeSnIrO6", "space_group": "P-31c", "property": "relaxed structure and formation energy", "method": {"name": "r²SCAN+U (U = 2.5 eV on Fe)", "program": "Our DFT code, and our DFT code for spin–orbit coupling, in r²SCAN's locally collinear form", "known_error": "On oxides and halides with a U in our tests, it missed measured formation enthalpies by 0.03 eV per atom and volumes by 1% on average. Its competing phases and elements may have used any of our builds. Put on one zero, their energies agreed within 0.13 meV per atom in nine of ten, but about one magnetic run in fifty ended in another state."}, "notes": ["A learned potential took the relaxation's first steps, and DFT finished it. No distortion of lower symmetry was looked for, except any that an order of spins or orbitals brings, so the crystal may be unstable against one.", "The hull is built from a list of measured and predicted phases of these elements, in the same method. Most of those were relaxed by a learned potential and then loosely by DFT, which in a few left the potential's cell as it was.", "The energies of the metals with a U, and of O₂, F₂ and Cl₂, each have a shift that is fitted to measured formation enthalpies.", "Our list of phases has no other structure of this formula, so none was compared.", "The magnetic orders were compared without spin–orbit coupling, which is strong on Ir, and can change which is lowest.", "r²SCAN+U can choose the wrong magnetic order, or give one to a crystal that really has none."], "caution": "Some of these results are doubtful; see the notes after them.", "structure": {"cell": {"a": 5.165, "c": 8.601}, "sites": [["Fe", "2b", 0, 0, 0], ["Sn", "2c", "1/3", "2/3", 0.25], ["Ir", "2d", "2/3", "1/3", 0.25], ["O", "12i", 0.0148, 0.3459, 0.6266]], "relaxed_in": "r²SCAN+U (U = 2.5 eV on Fe)", "before_relaxation": {"source": "a calculated one from the Alexandria database", "space_group": "P-31c", "cell": {"a": 5.232, "c": 8.703}, "sites": [["Fe", "2b", 0, 0, 0], ["Sn", "2c", "1/3", "2/3", 0.25], ["Ir", "2d", "2/3", "1/3", 0.25], ["O", "12i", 0.0156, 0.3464, 0.6263]]}}, "values": {"formation_energy_eV_per_atom": -1.339, "energy_above_hull_meV_per_atom": 151, "band_gap_eV": 0.0, "states_at_fermi_level_per_eV_per_atom": 0.25, "unenhanced_sommerfeld_coefficient_mJ_per_K2_per_mol_of_atoms": 0.59, "density_g_per_cm3": 7.73, "volume_Å3_per_atom": 11.04, "magnetic_order": "ferrimagnetic", "kind_of_order_is_decided_in_this_method": true, "net_moment_μB_per_formula_unit": 3.0, "formation_energy_with_spin_orbit_eV_per_atom": -1.352, "band_gap_with_spin_orbit_eV": 0.0, "states_at_fermi_level_with_spin_orbit_per_eV_per_atom": 0.15, "dimensions_of_bonding": 3, "is_polar": false, "nearest_neighbours_Å": {"Ir–O": 1.96, "Fe–O": 2.06, "Sn–O": 2.06}, "neighbours": {"Fe": "6 O at 2.06 Å [FeO₆ octahedron, angles 85 to 95°]", "Sn": "6 O at 2.06 Å [SnO₆ octahedron, angles 82 to 96°]", "Ir": "6 O at 1.96 Å [IrO₆ octahedron, angles 86 to 94°]", "O": "1 Ir at 1.96 Å, 1 Fe at 2.06 Å and 1 Sn at 2.06 Å"}, "shortest_distances_of_other_pairs_Å": {"Sn–Ir": 2.98, "Fe–Sn": 3.68, "Fe–Ir": 3.68}, "lowest_mixture_of_other_formulas": [{"formula": "FeIr2O6", "space_group": "P4_2/mnm", "share_of_atoms": 0.5, "formation_energy_eV_per_atom": -1.194, "structure_is_from": "our own calculations"}, {"formula": "SnO2", "space_group": "P4_2/mnm", "share_of_atoms": 0.333, "formation_energy_eV_per_atom": -1.968, "structure_is_from": "the Materials Project"}, {"formula": "Fe2O3", "space_group": "R-3c", "share_of_atoms": 0.139, "formation_energy_eV_per_atom": -1.703, "structure_is_from": "the Materials Project"}, {"formula": "O2", "share_of_atoms": 0.028}], "energy_above_that_mixture_meV_per_atom": 151}, "notes_on_the_results": {"notes": ["The values with spin–orbit coupling rest on a further run, with no atom moved and the spins started along c. All the others leave it out. In our tests on six compounds, our DFT code and VASP differed by 0.01 eV per atom on average in the coupling's effect on the formation energy. The states vary steeply with energy near the Fermi level, so their average can be far from the density at that level itself.", "The states at the Fermi level are averaged over about 0.1 eV. Its bands overlap so little that this average may be what gives it most of them, so they and the Sommerfeld coefficient are only rough.", "Through its 6 O, Fe shares corners with 6 Sn and 6 Ir. Through its 6 O, Sn shares edges with 3 Ir, and corners with 6 Fe. Through its 6 O, Ir shares edges with 3 Sn, and corners with 6 Fe.", "The formation energy is relative to Fe's fitted energy, grey Sn, fcc Ir and O₂'s fitted energy.", "The Ir ions lie on a symmetry axis and, by a rough count from the net moment, may have their d level partly filled, and no run started from a Jahn–Teller distortion that alternates from ion to ion. So r²SCAN+U could have missed a gap that needs such a distortion, or an order of the orbitals or charges.", "Occupations of the d shells' natural orbitals, out of 1 for each spin, with U = 2.5 eV on Fe: Fe, majority 0.99 × 3, 0.98 × 2 and minority 0.23 × 2, 0.12, 0.09 × 2.", "The electrons with a U may settle in several states, and this is the lowest that a search found in this cell.", "It has no gap, as the valence and conduction bands overlap, by at least 0.15 eV.", "With spin–orbit coupling it has no gap, as the valence and conduction bands, of both spins together, touch. Without it there is none, as they overlap by at least 0.15 eV.", "The crystal comes out as a metal with its U, which suits insulators: a U favours moments, and an order of charges or orbitals that would open a gap can be missed.", "That build's U acts on slightly different orbitals, and its runs started from the ground state's moments, but not from its filling of the orbitals. Of the run without the coupling, our DFT code warned, as it usually does for a metal with a U, that a state with another order of spins, orbitals or charges may be lower and have a gap.", "With spin–orbit coupling, Ir's spin density can point many ways within each atom, and r²SCAN has no unique form for that. The run with it takes the locally collinear form, which follows the spin's direction at each point. The gap and Ir's spin can depend strongly on that choice, and on the code. The projected form, which is our DFT code's default and takes only the spin along one axis, tends to give narrower gaps, and the multicollinear form wider ones. None is known to be the most accurate. We haven't tested this form's energies or densities of states against another code."]}, "run_times": {"relaxation_and_ground_state": ["The learned potential PET-OMat, first guess at the structure, which DFT may not use (18 atoms): 12 s on 4 vCPUs (AMD EPYC).", "Our DFT code, r²SCAN+U single point, 6 runs (18 atoms): from 11 s (48 k-points, spin-polarised, light settings) to 20 s (144 k-points, spin-polarised, light settings) on 4 vCPUs (AMD EPYC), summing to 96 s.", "Our DFT code, r²SCAN+U single point, 14 runs (spin-polarised): from 9 s (18 atoms, 196 k-points, light settings) to 47 s (36 atoms, 96 k-points, light settings) on 16 vCPUs (AMD EPYC), summing to 4.8 min.", "Our DFT code, r²SCAN+U search for the lowest filling of the orbitals, 2 runs (18 atoms, 18 k-points, spin-polarised, light settings): 11 to 64 s each on 4 vCPUs (AMD EPYC).", "Our DFT code, r²SCAN+U relaxation, 3 runs (spin-polarised): from 20 s (18 atoms, 245 k-points, 6 steps) to 2.2 min (36 atoms, 90 k-points, 8 steps) on 16 vCPUs (AMD EPYC), summing to 2.9 min.", "Our DFT code, r²SCAN+U single point (18 atoms, 48 k-points, spin-polarised): 29 s on 4 vCPUs (AMD EPYC).", "Our DFT code, r²SCAN+U single point with band energies, 5 runs (18 atoms, 600 k-points, spin-polarised): from 17 s (bands at 31 k-points) to 41 s (bands at 476 k-points) on 16 vCPUs (AMD EPYC), summing to 2.5 min.", "Our DFT code, r²SCAN+U single point with band energies (18 atoms, 144 k-points, bands at 16 k-points, with the density of states on a finer mesh, spin-polarised): 3.7 min on 4 vCPUs (Intel Xeon).", "Our DFT code, r²SCAN+U+SOC single point with band energies (18 atoms, 144 k-points, bands at 16 k-points, with a search for the band edges over many further k-points, with the density of states on a finer mesh): 18 min on 4 vCPUs (Intel Xeon).", "Together these used 4.4 vCPU-hours."]}}